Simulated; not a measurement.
{"formula": "Sc2AuSe", "space_group": "Cmcm", "property": "optical response and colour of a metal", "method": {"name": "r²SCAN", "program": "dft", "known_error": "In our tests on 21 metals, its reflectance near 633 nm missed the measured one by 4 percentage points in the median, but by 19 to 28 in copper, TiN and AuAl₂, and in an earlier test by 38 in VN."}, "notes": ["The spectrum is that of independent particles, without local fields or spin–orbit coupling. The free electrons' damping isn't calculated, but taken as 0.1 eV. The transitions between bands are smeared by 0.1 eV, and their lifetimes, which would smooth peaks and dips, are left out.", "A reflectance is a flat surface's at normal incidence, and the colour is that of its mirror reflection in daylight. They and ε are means over polarisations. The film is free-standing and has that mean ε, and the sunlight is AM1.5G. The sphere is far smaller than the wavelength, and a value for a range is a mean over photon energy. The dip is the lowest clear local minimum from 390 to 750 nm, and its place is only rough.", "r²SCAN puts the filled d bands of Au too high, so any transitions from them begin too low, in a true metal by some tenths of an eV.", "The lowest plasmon is taken as the first energy at which ε₁ rises through zero with an ε₂ under 2, or under 5 if that zero is sharp. The strongest peak of energy loss can lie far higher. Over 8 eV ε₁ often grazes zero, so the plasmon can be many eV wide, and another zero could have counted. Its energy hasn't been tested against measurement."], "values": {"unscreened_plasma_energy_of_free_electrons_eV": 3.2, "least_unscreened_plasma_energy_over_polarisations_eV": 1.39, "polarisation_of_plasmon_and_onset": "along a", "lowest_plasmon_eV": 14.98, "interband_onset_eV": null, "reflectance_percent": {"450 nm": 28, "550 nm": 37, "633 nm": 46, "650 nm": 46}, "permittivity_at_633_nm": {"ε1": -0.9, "ε2": 10}, "dip_in_reflectance": {"wavelength_nm": 430, "reflectance_percent": 25}, "interband_ε2": {"0.5 eV": 64, "0.75 eV": 35, "1 eV": 19, "1.25 eV": 16, "1.5 eV": 13, "2 eV": 9.7, "3 eV": 6.1, "5 eV": 6.9}, "plasmonic_quality_−ε1/ε2_at_633_nm": 0.09, "colour_CIELAB": {"L*": 69, "a*": 1, "b*": 12, "C*": 12}, "sunlight_absorbed_by_an_opaque_piece_percent": 50, "daylight_through_a_10_nm_film_percent": 45, "width_of_hyperbolic_range_eV": 0.0, "absorption_of_a_small_sphere_in_water_um2_per_um3": {"400 to 700 nm": 23, "700 to 1350 nm": 9.3}, "mean_interband_ε2_from_800_to_2500_nm": 26}, "structure": {"cell": {"a": 3.753, "b": 21.577, "c": 4.043}, "sites": [["Sc", "4c", 0, 0.066, 0.25], ["Sc", "4c", 0, 0.3221, 0.25], ["Au", "4c", 0, 0.4523, 0.25], ["Se", "4c", 0, 0.1927, 0.25]], "relaxed_in": "r²SCAN", "starting_structure": "a calculated one from the Alexandria database"}, "ground_state": {"method": "r²SCAN", "program": "dft", "energy_above_hull_meV_per_atom": 4, "magnetic_order": "none"}, "notes_on_the_results": {"notes": ["The free electrons' plasma energy is 3.20 eV (4.4 along a, 1.4 along b and 3.0 along c). The plasmon is given for light polarised along a, where the crystal conducts best. That polarisation's ε₁ first rises through zero at 2.27 eV, but with an ε₂ of 6.2 that is too damped to count as a plasmon. The lowest zero that is sharp, or has little loss, is the plasmon at 14.98 eV. By axis, the lowest plasmons are: none under 8 eV (a zero at 2.27 eV is too damped) along a, none under 8 eV (a zero at 1.76 eV is too damped) along b and 2.75 eV (a zero at 1.59 eV is too damped) along c.", "Up to 8 eV, the mean ε₂ of the transitions between bands has local peaks of 8.0 at 3.4 eV and 8.4 at 6.0 eV. For light polarised along a, the ε₂ of the transitions between bands is already over 1 at 0.3 eV, the lowest energy that is looked at, so no onset is given. A clear window, in which it stays under 1 just above the plasmon, is looked for only where the plasmon lies under 5 eV.", "At 633 nm, by axis, ε is −2.8 + 7.7i along a, 1.4 + 11i along b and −1.3 + 11i along c. Depending on the polarisation, it reflects 47% along a, 42% along b and 47% along c, a contrast of 5 points.", "Between 0.5 and 5 eV, a small sphere of it in water absorbs with its most prominent peak at 2.67 eV, where its cross-section for each volume is 32 μm² per μm³ and ε is −1.5 + 5.8i for the polarisation that absorbs most. By 5 eV that cross-section has risen further, to 39. The sphere's plasmon needs ε₁ near −3.5 and a small ε₂.", "From 6.24 eV to 6.97 eV, ε₁ is negative for one polarisation and positive for another, and that is the widest of several such stretches. But to count as hyperbolic it has to be larger in size than ε₂ in both, and no such range is 0.05 eV wide. Within that stretch it comes nearest at 6.65 eV, where ε is −0.54 + 7.3i along a, 1.2 + 8.0i along b and −1.4 + 9.1i along c."]}, "run_times": {"this_property": ["r²SCAN single point with independent-particle optics (8 atoms, 432 k-points, 126 bands, k·p interpolation between the k-points): 76 s on 4 vCPUs (AMD EPYC)."]}}